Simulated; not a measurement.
{"formula": "Sr6GaN5", "space_group": "P6_3/mcm", "property": "spin–orbit splittings at the band edges", "method": {"name": "r²SCAN with spin–orbit coupling", "program": "dft", "known_error": "In our tests on 11 semiconductors with no atom heavier than tellurium, r²SCAN's split-off energies were typically 5% under the measured ones (in Carrier and Wei, arXiv:cond-mat/0403409), while its gaps are usually too narrow, and its spin splittings have had only one test against measurement (Sakano et al., arXiv:1205.3005)."}, "notes": ["The bands, and so the gap, were made self-consistent with spin–orbit coupling, with no atom moved.", "The crystal has an inversion, which with time reversal keeps every level twofold, so no band's spins are split."], "structure": {"cell": {"a": 6.67, "c": 12.989}, "sites": [["Sr", "12k", 0.4074, 0, 0.124], ["Ga", "2a", 0, 0, 0.25], ["N", "4d", "1/3", "2/3", 0], ["N", "6g", 0.716, 0, 0.25]], "relaxed_in": "r²SCAN", "starting_structure": "a measured one from the Crystallography Open Database"}, "values": {"r²SCAN_gap_without_the_coupling_eV": 0.52, "r²SCAN_gap_with_the_coupling_eV": 0.52, "valence_top_at": "Γ", "conduction_bottom_at": "Γ", "valence_spin_splitting_meV": 0, "valence_spin_splitting_coefficient_α_eV_Å": 0, "conduction_spin_splitting_meV": 0, "conduction_spin_splitting_coefficient_α_eV_Å": 0}, "ground_state": {"method": "r²SCAN", "program": "dft", "energy_above_hull_meV_per_atom": 0, "magnetic_order": "none"}, "notes_on_the_results": {"notes": ["Without the coupling, neither edge is a threefold level that lies clear of the other bands, so no split-off energy is given.", "The remaining notes are on the crystal's structure and ground state.", "At its size, the gap in r²SCAN is typically 20 to 40% too narrow, by our tests, and can be under half the real one."]}, "run_times": {"this_property": ["r²SCAN+SOC single point with band energies (24 atoms, 48 k-points, with a search for the band edges): 2.9 min on 16 vCPUs (AMD EPYC)."]}}